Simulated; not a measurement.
{"formula": "NdVO4", "space_group": "I4_1/amd", "property": "the optical frequencies, with the atoms that move in each", "method": {"name": "lattice dynamics at Γ, starting from the crystal as relaxed in BEEF-vdW", "program": "VASP 6.6.1", "run_in": "BEEF-vdW", "as_run": ["VASP calculated the vibrations at Γ from displacements in BEEF-vdW, for the relaxed crystal."], "in_general": "The harmonic frequencies at the zone centre of the primitive cell are calculated in the ground state's own method and magnetic order, for a metal or an insulator. They leave out the longitudinal shift, anharmonicity and the rest of the zone, so they can't show that a crystal is stable. Against 15 or more crystals' measurements, r²SCAN's and HSE06's highest frequency was typically 2 or 3% off, more if soft. Our DFT code gives the force constants, or VASP the forces on displaced atoms, from which our own scripts take them. The scripts impose the crystal's symmetry and the acoustic sum rule, and find the modes.", "caveats": ["Our PAW files hold the 4f electrons of Nd in the core, as those of a trivalent ion, so its 4f moments and levels are left out unless a method treats that shell by name."]}, "notes": ["VASP calculated the vibrations at Γ from displacements in BEEF-vdW, for the relaxed crystal."], "values": {"lowest_optical_vibration_at_Γ_in_cm⁻¹": 92, "highest_vibration_at_Γ_without_the_longitudinal_shift_in_cm⁻¹": 851}, "structure": {"origin_choice": 2, "cell": {"a": 7.447, "c": 6.497}, "sites": [["Nd", "4a", 0, 0.75, 0.125], ["V", "4b", 0, 0.25, 0.375], ["O", "16h", 0, 0.071, 0.2063]], "relaxed_in": "BEEF-vdW", "starting_structure": "a measured one from the Crystallography Open Database"}, "notes_on_the_results": {"notes": ["Optical vibrations at Γ in cm⁻¹, each with the element that has the largest share of its kinetic energy: 92 (100% O), 112 (×2, 70% Nd), 121 (90% Nd), 148 (×2, 62% O), 157 (×2, 38% Nd), 163 (100% O), 206 (46% O), 223 (×2, 69% O), 233 (52% O), 249 (×2, 94% O), 261 (100% O), 300 (×2, 81% O), 332 (100% O), 370 (×2, 89% O), 370 (100% O), 430 (69% O), 437 (100% O), 459 (78% O), 743 (×2, 66% O), 768 (60% O), 775 (66% O), 783 (×2, 68% O), 840 (100% O), 851 (100% O). In a polar crystal these are the transverse frequencies.", "Each element's frequency in cm⁻¹, if one of its atoms moved in every primitive cell, all in step, with the other atoms held, as a root mean square over sites and directions: Nd 134, V 490 and O 467. The root mean square of all the frequencies at Γ, with the three acoustic ones as zero, is 434 cm⁻¹."]}, "run_times": {"this_calculation": ["VASP, BEEF-vdW forces in one displaced cell for Γ phonons, 8 runs (12 atoms, 5×5×5 k-mesh): 1.8 to 5.2 min each on 16 vCPUs, summing to 27 min."]}}